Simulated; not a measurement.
{"material": "amorphous Si₃₈Al₃₇P₂₅ oxide", "family": "silicate glasses and oxynitrides", "design": {"base": "Si", "second": "P", "second_percent": 25, "third": "Al", "third_percent": 37, "fourth": null, "fourth_percent": 0, "nitrogen": 0}, "nominal_atomic_percent": {"Al": 12.59, "O": 65.99, "P": 8.5, "Si": 12.93}, "method": "One cell of this glass, which learned potentials quenched from the melt and DFT then relaxed. One cell's values scatter about the glass's. Springs kept the hot anions from pairing. So fast a quench leaves more disorder than a real glass has, and the composition may really crystallise or unmix. VASP then calculated the cells in r²SCAN+rVV10 at one k-point, without spin. A cell counts as relaxed if no force is over 0.15 eV/Å. A learned potential proposes how the ions follow a strain or a field, and directions in which it slides are pinned. That can leave one cell's modulus a fifth too high. The moduli are Voigt's averages, an upper bound. Neighbours are counted within 1.32 times the cation's usual distance to its three nearest anions, and their means are over the cations. The mean bond length averages each kind of bond's median. The formation energy is from the elements' crystals and molecules, whose runs had their own cutoff and k-meshes, with no correction. The electrons' responses are plain r²SCAN's. The spectrum is of independent electrons on a finer mesh, with the empty bands raised by HSE06's shift. Tauc's line is fitted where α is 30,000 to 200,000 per cm, and no gap is given where it ends well below the cells' lowest transitions. The index is at 633 nm, from ε∞ in a finite field, with that spectrum's dispersion.", "check_against_measurements": {"summary": "Against measurements on dense films and bulk glasses of oxides and oxynitrides, this method's mean error, and its root-mean-square error in a change, were: density 1% low and 5% (45 cases); Young's modulus 18% low and 21% (29 cases); index 1% high and 3% (34 cases); dielectric constant κ 3% low and 37% (76 cases); Tauc gap 13% low and 23% (31 cases, and 1 with no value). Over amorphous materials of all sorts, they were 1% high and 2% for 50 bond lengths, and 1% high and 13% for 53 coordination numbers. No formation energy or thermal conductivity was compared.", "properties": {"density": {"bar": "met", "least_change_taken_as_resolved": "12%"}, "Young's modulus": {"bar": "missed, with an error in a change of 21% (23% among films), against a bar of 11% and 64% for predicting no change", "least_change_taken_as_resolved": "26%"}, "refractive index": {"bar": "missed, with an error in a change of 4.1% among films, against a bar of 3.5% and 19% for predicting no change", "least_change_taken_as_resolved": "7%"}, "dielectric constant κ": {"bar": "missed, with an error in a change of 37% (45% among films), against a bar of 15% and 90% for predicting no change", "least_change_taken_as_resolved": "57%"}, "Tauc gap": {"bar": "missed, with an error in a change of 23%, against a bar of 9% and 39% for predicting no change", "least_change_taken_as_resolved": "26%"}, "mean bond length": {"bar": "missed, with an error in a change of 2.7% among films, against a bar of 2% and 22% for predicting no change", "least_change_taken_as_resolved": "4%"}, "mean coordination number": {"bar": "missed, with an error in a change of 13% (15% among films), against a bar of 10% and 69% for predicting no change", "least_change_taken_as_resolved": "17%"}}}, "atoms_in_the_cell": {"Al": 13, "O": 68, "P": 9, "Si": 13}, "density_g_per_cm3": 2.466, "youngs_modulus_gpa": 64.219, "mean_coordination": 4.029, "mean_bond_length_angstrom": 1.647, "formation_energy_ev_per_atom": -2.891, "static_dielectric_constant": 4.972, "refractive_index": 1.514, "tauc_gap_ev": 7.056, "bulk_modulus_gpa": 47.208, "shear_modulus_gpa": 25.218, "electronic_dielectric_constant": 2.266, "hse06_gap_between_levels_at_gamma_ev": 6.222, "failures": [], "structure_from_the_learned_potential": {"cubic_cell_side_angstrom": 11.18, "positions_angstrom": {"Al": [[9.373, 9.912, 1.159], [9.259, 5.733, 1.303], [8.925, 7.501, 7.443], [5.407, 7.733, 1.293], [3.658, 3.674, 10.913], [7.044, 9.281, 10.571], [0.503, 1.339, 2.838], [9.284, 2.383, 7.794], [6.368, 2.177, 0.288], [8.82, 0.604, 3.592], [0.795, 7.479, 4.78], [5.44, 5.036, 7.833], [2.62, 0.887, 6.845]], "O": [[2.391, 3.741, 0.966], [5.606, 10.612, 3.326], [1.872, 6.299, 5.41], [0.989, 9.789, 8.349], [9.027, 4.305, 2.263], [4.049, 5.393, 6.902], [1.532, 0.201, 2.028], [1.674, 9.053, 0.578], [6.682, 5.595, 6.705], [8.187, 3.703, 7.322], [6.185, 1.773, 9.831], [3.401, 2.099, 10.226], [10.415, 3.284, 8.729], [0.817, 4.955, 10.074], [8.398, 1.1, 8.518], [6.245, 3.954, 3.127], [8.082, 7.188, 8.936], [1.923, 1.391, 8.375], [8.59, 6.914, 2.465], [1.342, 0.916, 5.691], [6.039, 9.222, 5.366], [3.733, 4.214, 2.941], [3.409, 7.849, 6.913], [10.209, 3.747, 0.203], [10.581, 0.542, 4.114], [6.215, 9.461, 1.011], [5.33, 5.972, 1.524], [2.337, 6.688, 1.106], [5.155, 3.538, 0.725], [5.39, 3.295, 7.818], [9.107, 5.967, 6.614], [3.283, 10.497, 6.999], [8.649, 9.107, 11.063], [5.13, 8.07, 3.0], [5.792, 0.904, 1.274], [8.077, 8.842, 6.671], [6.276, 5.473, 9.367], [9.837, 9.072, 2.685], [4.024, 8.252, 0.248], [10.154, 1.836, 2.11], [10.196, 7.381, 4.497], [1.743, 5.986, 7.911], [1.359, 5.066, 2.818], [1.25, 8.923, 5.923], [1.662, 2.676, 3.148], [10.563, 8.096, 7.358], [3.55, 9.329, 4.667], [10.041, 1.825, 6.339], [3.426, 4.987, 9.805], [6.66, 10.393, 9.326], [8.191, 5.791, 11.025], [8.094, 10.913, 2.154], [8.001, 2.433, 0.679], [0.914, 2.296, 10.461], [1.977, 0.091, 10.566], [8.022, 4.444, 4.955], [7.928, 2.029, 3.805], [10.765, 10.675, 0.518], [6.42, 7.557, 10.705], [3.941, 1.904, 6.327], [10.549, 10.432, 6.465], [8.132, 10.699, 4.928], [6.069, 2.726, 5.474], [1.186, 7.685, 3.129], [2.137, 7.351, 9.977], [7.939, 8.322, 4.223], [10.871, 6.404, 1.237], [6.062, 0.966, 7.328]], "P": [[7.27, 6.437, 10.005], [9.235, 7.885, 3.419], [7.575, 9.365, 5.353], [8.018, 4.915, 6.437], [2.283, 3.882, 2.474], [0.221, 9.355, 7.196], [5.358, 2.221, 6.76], [2.58, 7.89, 0.166], [2.068, 1.461, 9.87]], "Si": [[1.152, 10.629, 0.673], [5.167, 4.52, 2.101], [7.093, 3.256, 4.295], [1.021, 6.512, 2.081], [2.793, 6.332, 6.719], [5.028, 9.266, 4.016], [2.988, 9.2, 6.18], [10.949, 0.696, 5.736], [2.048, 5.763, 9.452], [6.873, 0.738, 8.831], [6.401, 10.807, 1.932], [9.301, 3.007, 1.364], [11.124, 3.596, 10.084]]}}, "structure_relaxed_by_dft": {"cubic_cell_side_angstrom": 11.194, "positions_angstrom": {"Al": [[9.354, 9.962, 1.169], [9.244, 5.76, 1.327], [8.96, 7.501, 7.464], [5.418, 7.746, 1.277], [3.669, 3.651, 10.908], [7.019, 9.334, 10.579], [0.492, 1.309, 2.834], [9.295, 2.403, 7.793], [6.368, 2.192, 0.305], [8.794, 0.597, 3.642], [0.815, 7.5, 4.748], [5.462, 5.077, 7.85], [2.635, 0.892, 6.85]], "O": [[2.39, 3.719, 0.934], [5.586, 10.611, 3.351], [1.895, 6.332, 5.389], [1.034, 9.835, 8.295], [9.04, 4.313, 2.258], [4.089, 5.428, 6.884], [1.507, 0.135, 2.046], [1.653, 9.018, 0.54], [6.718, 5.63, 6.736], [8.217, 3.726, 7.313], [6.179, 1.782, 9.86], [3.393, 2.076, 10.233], [10.444, 3.265, 8.734], [0.851, 4.922, 10.074], [8.387, 1.138, 8.522], [6.223, 3.959, 3.13], [8.135, 7.162, 8.965], [1.939, 1.332, 8.394], [8.64, 6.921, 2.535], [1.335, 0.902, 5.716], [6.045, 9.216, 5.39], [3.706, 4.217, 2.913], [3.377, 7.865, 6.963], [10.233, 3.712, 0.189], [10.567, 0.537, 4.125], [6.177, 9.513, 0.998], [5.337, 5.981, 1.502], [2.317, 6.653, 1.065], [5.15, 3.543, 0.719], [5.426, 3.34, 7.831], [9.135, 5.983, 6.6], [3.335, 10.526, 6.939], [8.612, 9.152, 11.101], [5.209, 8.058, 3.0], [5.78, 0.94, 1.315], [8.084, 8.821, 6.689], [6.287, 5.502, 9.392], [9.836, 9.117, 2.687], [4.009, 8.246, 0.27], [10.176, 1.836, 2.104], [10.225, 7.478, 4.54], [1.767, 5.939, 7.895], [1.322, 5.026, 2.773], [1.257, 8.933, 5.904], [1.67, 2.641, 3.11], [10.591, 8.118, 7.395], [3.557, 9.249, 4.663], [10.042, 1.815, 6.346], [3.46, 4.971, 9.804], [6.649, 10.42, 9.305], [8.161, 5.815, 11.086], [8.069, 10.931, 2.19], [7.996, 2.443, 0.705], [0.91, 2.247, 10.455], [1.988, 0.062, 10.595], [8.012, 4.466, 4.959], [7.931, 2.045, 3.818], [10.766, 10.666, 0.498], [6.434, 7.594, 10.711], [3.929, 1.965, 6.385], [10.554, 10.415, 6.44], [8.108, 10.724, 4.991], [6.066, 2.74, 5.488], [1.168, 7.661, 3.086], [2.179, 7.331, 9.956], [7.962, 8.378, 4.231], [10.862, 6.398, 1.199], [6.041, 1.0, 7.343]], "P": [[7.284, 6.46, 10.032], [9.261, 7.936, 3.446], [7.578, 9.372, 5.387], [8.039, 4.939, 6.438], [2.266, 3.857, 2.437], [0.233, 9.366, 7.18], [5.357, 2.263, 6.781], [2.574, 7.866, 0.147], [2.07, 1.42, 9.883]], "Si": [[1.14, 10.598, 0.67], [5.155, 4.53, 2.091], [7.084, 3.273, 4.298], [1.0, 6.479, 2.043], [2.806, 6.337, 6.709], [5.044, 9.238, 4.03], [2.99, 9.202, 6.185], [10.953, 0.687, 5.744], [2.075, 5.736, 9.44], [6.864, 0.763, 8.835], [6.376, 10.835, 1.955], [9.32, 3.008, 1.364], [11.155, 3.569, 10.093]]}}, "run_times": ["melt and quench on the learned potential PET-MAD-S 1.6 (with VASP's single points, to correct its pressure), 6 runs (97 to 103 atoms): 3,075 to 7,934 s each on 4 vCPUs (AMD EPYC, Intel Xeon).", "r²SCAN+rVV10 relaxation in VASP, 6 runs (97 to 103 atoms): 216 to 667 s each on 16 vCPUs (AMD EPYC, Intel Xeon).", "r²SCAN response to a field in VASP, 4 runs (97 to 103 atoms): 1,053 to 1,901 s each on 16 vCPUs (AMD EPYC, Intel Xeon).", "r²SCAN response to a field in VASP (again, by damped steps, as the Born charges had missed their sum rule), 2 runs (97 to 103 atoms): 2,292 to 2,867 s each on 16 vCPUs (AMD EPYC).", "r²SCAN+rVV10 force constants in VASP, 4 runs (97 to 103 atoms): 536 to 964 s each on 16 vCPUs (AMD EPYC, Intel Xeon).", "r²SCAN+rVV10 elastic constants in VASP, 6 runs (97 to 103 atoms): 563 to 1,062 s each on 16 vCPUs (AMD EPYC, Intel Xeon).", "HSE06 levels in VASP, 4 runs (97 to 103 atoms): 108 to 225 s each on 16 vCPUs (AMD EPYC, Intel Xeon).", "r²SCAN optical spectrum in VASP, 4 runs (97 to 103 atoms): 337 to 659 s each on 16 vCPUs (AMD EPYC)."]}